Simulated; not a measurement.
{"formula": "Ba2PdPt3Bi4", "space_group": "P-4m2", "property": "band gap", "method": {"name": "HSE06, without phonons or spin–orbit coupling", "program": "dft", "known_error": "In our tests HSE06 closed several narrow gaps, of up to 0.3 eV, and an optical one of 0.75 eV. A zero can also be false where the real crystal has a lower symmetry."}, "values": {"band_gap_eV": 0.0, "band_gap_with_spin_orbit_eV": null}, "structure": {"cell": {"a": 4.911, "c": 10.79}, "sites": [["Ba", "2g", 0, 0.5, 0.2406], ["Pd", "1a", 0, 0, 0], ["Pt", "1b", 0.5, 0.5, 0], ["Pt", "2g", 0, 0.5, 0.6234], ["Bi", "1c", 0.5, 0.5, 0.5], ["Bi", "1d", 0, 0, 0.5], ["Bi", "2g", 0, 0.5, 0.878]], "relaxed_in": "r²SCAN+rVV10", "starting_structure": "a calculated one from the Alexandria database"}, "ground_state": {"method": "r²SCAN+rVV10", "program": "dft", "energy_above_hull_meV_per_atom": 9, "band_gap_eV": 0.0, "band_gap_with_spin_orbit_eV": 0.0, "magnetic_order": "none"}, "notes_on_the_results": {"notes": ["HSE06 with spin–orbit coupling wasn't run, since so plain a metal would have no gap with it either."]}, "run_times": {"this_property": ["HSE06 single point with band energies (10 atoms, 64 k-points, bands at 5 k-points): 41 s on 16 vCPUs (AMD EPYC)."]}}